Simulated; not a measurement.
{"formula": "Cu15AuAl4", "space_group": "P4/mmm", "property": "orbital make-up of the electronic states", "method": {"name": "r²SCAN, with Löwdin's projections of the states", "program": "our DFT code", "known_error": "In our tests on 61 crystals, our DFT code and VASP agreed within 0.05 eV on a centre and 1 point on a share nine times in ten, but another choice of orbitals often changes a share by 10 to 60% of itself, and typically moves a centre by 0.1 eV, or by 0.3 for an early metal's d and 0.7 for a metal's p."}, "notes": ["Our DFT code projects the states on free atoms' orbitals, made orthogonal by Löwdin's method, and our own script averages over energy, so counts and shares are approximate.", "A shell's centre is the mean energy of the middle 80% of its filled states, over all its element's atoms, and its marks are the means around their 10% and 90% points. Its count includes its share of the bonds, so a formally empty shell has one too.", "Energies are from the Fermi level, and states are counted down to −12 eV, or −17 for Al 3p. A shell may have gaps between its marks, so its centre is a mean and needn't be a level. Weight in a distant band can pull a mark far out, and the centre too.", "Densities of states are of both spins, and are converged to about 5%, except beside narrow peaks and in dips. Those at the Fermi level are averaged over about 0.1 eV, so beside a steep edge they take in its tail.", "These states are calculated without spin–orbit coupling, which would split Au 5d."], "caution": "Some of these results are doubtful; see the notes after them.", "values": {"filled_shells": {"Cu 3d": {"electrons_per_atom": 9.8, "centre_eV": -3.38, "lower_mark_eV": -4.8, "upper_mark_eV": -2.2}, "Au 5d": {"electrons_per_atom": 9.7, "centre_eV": -5.22, "lower_mark_eV": -6.5, "upper_mark_eV": -2.4}, "Al 3p": {"electrons_per_atom": 2.7, "centre_eV": -4.13, "lower_mark_eV": -7.7, "upper_mark_eV": -0.6}}, "states_at_the_fermi_level_per_eV_per_atom": 0.32, "mean_states_per_eV_per_atom_in_ranges_from_the_fermi_level": {"−1.5 to 0 eV": 0.33, "−0.3 to 0 eV": 0.31, "0 to 0.3 eV": 0.28, "0 to 1.5 eV": 0.24}, "shares_at_the_fermi_level_percent": {"Al 3p": 32, "Cu 3d": 25, "Au 5d": 1, "the rest": 41}, "states_at_the_fermi_level_per_eV_per_atom_of_its_element": {"Cu 3d": 0.11, "Au 5d": 0.091, "Al 3p": 0.52}}, "structure": {"cell": {"a": 3.677, "c": 18.159}, "sites": [["Cu", "1a", 0, 0, 0], ["Cu", "2e", 0, 0.5, 0.5], ["Cu", "2g", 0, 0, 0.2046], ["Cu", "2g", 0, 0, 0.4012], ["Cu", "4i", 0, 0.5, 0.106], ["Cu", "4i", 0, 0.5, 0.3028], ["Au", "1c", 0.5, 0.5, 0], ["Al", "2h", 0.5, 0.5, 0.2034], ["Al", "2h", 0.5, 0.5, 0.4016]], "relaxed_in": "r²SCAN", "starting_structure": "a calculated one from the Alexandria database"}, "ground_state": {"method": "r²SCAN", "program": "our DFT code", "energy_above_hull_meV_per_atom": 15, "magnetic_order": "none"}, "notes_on_the_results": {"notes": ["Within 1.5 eV of the Fermi level the density of states, per eV and atom and averaged over about 0.1 eV, is highest (0.42) at −0.95 eV. Within 1.5 eV of the Fermi level it is lowest (0.19) at the upper end of that range.", "The rest of the states lies in shells that aren't named, such as most elements' outer s, or in no orbital, as between the atoms. At the Fermi level it is so large that the named shells are a poor description. Most metals' empty p shells aren't projected on, so their neighbours' counts and shares take in part of that weight."]}, "run_times": {"this_property": ["Our DFT code, r²SCAN single point with density of states (20 atoms, 300 k-points, 1,296-point k-mesh for the density of states): 81 s on 16 vCPUs (Intel Xeon)."]}}